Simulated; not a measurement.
{"formula": "Ru2TiGe", "space_group": "Fm-3m", "property": "relaxed structure and ground state", "method": {"name": "optB86b-vdW", "program": "VASP 6.6.1", "in_general": "The crystal is relaxed with density functional theory in VASP, a plane-wave PAW code, using optB86b-vdW, a nonlocal van der Waals functional, with spin. DFT starts from a learned potential's guess (PET-MAD or PET-OMat) where that lies near the starting structure, and from the starting structure too where the guess goes far. A few collinear magnetic orders are tried wherever a moment survives, and the relaxation keeps the starting symmetry unless such an order lowers it. All this is at 0 K, for perfectly ordered crystals, without zero-point energy, spin–orbit coupling or a Hubbard U. VASP gives the energies, forces and stresses, and our own optimiser moves the atoms and the cell, with the stress corrected for the finite cutoff."}, "values": {"volume_Å3_per_atom": 13.8, "density_g_per_cm3": 9.7, "formation_energy_eV_per_atom": -0.697, "band_gap_eV": 0.0, "magnetic_order": "none"}, "structure": {"cell": {"a": 6.044}, "sites": [["Ru", "8c", 0.25, 0.25, 0.25], ["Ti", "4a", 0, 0, 0], ["Ge", "4b", 0.5, 0.5, 0.5]], "relaxed_in": "optB86b-vdW", "starting_structure": "a calculated one from the Materials Cloud three-dimensional crystals database, as copied in the data set Massive Atomic Diversity", "before_relaxation": {"space_group": "Fm-3m", "cell": {"a": 6.007}, "sites": [["Ru", "8c", 0.25, 0.25, 0.25], ["Ti", "4a", 0, 0, 0], ["Ge", "4b", 0.5, 0.5, 0.5]]}}, "notes_on_the_results": {"notes": ["Relaxed Ru₂TiGe: space group Fm-3m, 4 atoms in the primitive cell, 13.80 Å³ per atom, 9.70 g/cm³", "Neighbours: Ru has 4 Ti at 2.62 Å, 4 Ge at 2.62 Å and 6 Ru at 3.02 Å. Ti has 8 Ru at 2.62 Å and 6 Ge at 3.02 Å. Ge has 8 Ru at 2.62 Å and 6 Ti at 3.02 Å.", "Formation energy: −0.697 eV per atom, from hcp Ru (space group P6_3/mmc), ω-Ti (space group P6/mmm; optB86b-vdW puts this form 11 meV per atom lower than hcp Ti) and Ge (space group Fd-3m).", "Magnetism: no moments. No lower state came from starting with parallel spins.", "Band gap (optB86b-vdW): none, as the valence and conduction bands overlap, by at least 0.14 eV. The density of states at the Fermi level, averaged over about 0.1 eV, is 0.03 per eV per atom."]}, "run_times": {"this_calculation": ["VASP, optB86b-vdW single point, 3 runs (4 atoms, light settings): from 27 s (432 k-points) to 32 s (5×5×5 k-mesh, spin-polarised) on 16 vCPUs (AMD EPYC), summing to 90 s.", "The learned potential PET-OMat, finite-difference Hessian to precondition DFT's relaxation, 2 runs (4 atoms): 10 to 16 s each on 4 vCPUs (Intel Xeon).", "VASP, optB86b-vdW relaxation, 2 runs (4 atoms, 3 steps): 61 s (7×7×7 k-mesh) and 2.0 min (2,000 k-points) on 16 vCPUs.", "VASP, optB86b-vdW single point with band energies (4 atoms, 9×9×9 k-mesh, bands at 317 k-points): 95 s on 16 vCPUs (Intel Xeon).", "Together these used 99 vCPU-minutes."]}}